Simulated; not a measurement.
{"property": "capture of carriers at a defect's level", "host": "diamond", "formula": "C", "space_group": "Fd-3m", "defect": "Cl on a site of C", "symbol": "Cl_C", "level": "(+1/0)", "series": ["Capture at the levels of Cl_C in diamond", "Capture at the (+1/0) level of Cl_C in diamond, alone and with a neighbouring defect", "Capture at the (+1/0) level of defects on a site of C in diamond", "Capture at the (+1/0) level of Cl on a group-IV site, in several hosts"], "method": "Every value is calculated by DFT, and not measured, in our plane-wave PAW DFT code. Each is under its method's name: the screened hybrid HSE06; DD-r²SCAN, which is r²SCAN with a share of 1/ε∞ = 0.173 of unscreened exact exchange; the middle-range hybrid HISS; or plain r²SCAN, whose gap is too narrow. The cell has 216 sites, on r²SCAN's lattice, with a shifted 2×2×2 k-mesh and smooth cutoffs centred on 390 eV (HSE06, DD-r²SCAN, HISS and r²SCAN). Each charge's start came from a search of many sites, shapes and spins in r²SCAN and HSE06. HSE06 relaxed those starts. To find two states that a downhill path joins, one charge's structure is then given the other charge and relaxed. Each method relaxed both states at those spins, and followed each along the line through the minima, with closed shells kept unpolarised. Lower electronic states were searched for at both minima's structures, and not at the other points. The points take a looser SCF tolerance than the default, which moved a test's energy by under 0.2 meV. Where the carrier leaves its orbital on the defect, the difference of the two curves is extended as a straight line. Levels have Kumagai and Oba's correction (Phys. Rev. B 89, 195205), and count from that method's own band edges. Cross-sections follow Alkauskas, Yan and Van de Walle (Phys. Rev. B 90, 075202), on each method's anharmonic curves. All take HSE06's electron–phonon coupling with the bands within 26 meV of the edge, uncorrected for the cell's charge, and a point charge's Sommerfeld factor at HSE06's harmonic mean mass. That analysis is by our own code. There is no spin–orbit coupling, dispersion term, vibrational entropy or narrowing of the gap by vibrations.", "lab_check": {"result": "This kind missed most of the marks that were set before it was compared with measurements. Only its levels passed. The figures are HSE06's, mostly for Si, Ge and GaN, and no gate oxide or silicon nitride was checked.", "levels": "Passed in HSE06 and DD-r²SCAN, and missed in the other two. 55 of 57 were found, and missed by 0.13 eV on average (10% of the gap), and by up to 0.67. DD-r²SCAN's missed by 0.13, HISS's by 0.18 and r²SCAN's by 0.28. Differences within a host missed by 0.14 eV, which is 90% of their mean size, though those over 0.2 eV had the right sign in 93% of pairs. The only three in oxides (Ga₂O₃ and ZnO) were all about 0.4 eV too shallow (34 to 71% of their depth). HSE06's gaps of GaN and AlN are 8% too narrow, and the other hybrids' 5 to 16% too wide. Oxides' gaps may be further off.", "relaxation_energies": "Missed. 20 were too large by 0.17 eV on average (53% of the measured mean), as an offset and not a factor, and the other hybrids' were larger still. In GaN about 0.07 eV of that comes from how the measured ones are defined. Changes within a host were good to 28%, and those over 0.1 eV had the right sign in 96% of pairs. Ten phonon energies were 37% too low, largely as they leave out the ions beyond the cell.", "light": "Missed. All 16 energies were too low, by 0.45 eV on average (17%; DD-r²SCAN's missed by 12% and HISS's by 11%) and by up to 1.3 in ZnO, though changes over 0.2 eV within a host all had the right sign. Ten widths in GaN were within 11% on average, but their order was unreliable.", "cross_sections": "Missed badly. 30 of 44 got a value. The 16 that release under three times their relaxation energy were off by a median factor of 10, and by up to 10⁵. The other 14 were off by a median factor of about 6,000, and by up to 10¹⁰ or more, nearly all too low, as were all 7 at attractive centres.", "barriers": "Missed. The cross-sections' own had a value for only 11, which missed by 0.02 eV on average, or as much as their size. Of the 16 classical barriers on the curves, 8 were under 0.1 eV, and the rest were 0.12 to 2.3 eV. So a high barrier or a small cross-section here doesn't show that the real capture is slow."}, "known_error": "A random sample, of 69 levels of 25 defects, was repeated in HSE06 in a cell about twice as large, at one k-point. In gaps over 2 eV the levels moved by 0.3% of the gap on average, the relaxation energies by 1.5% of their mean and the barriers by 5% of theirs. In narrower gaps those were 1.3%, 7% and 27%, the last mostly in a few cases. Cross-sections typically moved under twofold, but at worst by over 10⁵ (in Ge). By the later, fuller set of those repeats, about one in nine distances between the minima, and one in seven Huang–Rhys factors, moved by 10% or more. Searching 26 crossings in all coordinates changed their barriers by about 20% of their mean, and lowered 5 by over 0.1 eV. In a small cell, VASP's HSE06 repeated 172 sums of the two relaxation energies to 0.3% of their mean in the wider gaps, and to 0.5% in the narrower. In one more it ended in another electronic state, and was 55% higher. A barrier that rests on an extended curve is rough. Searching 47 defects again, with three times the random moves, found a state that was over 0.1 eV lower at 5 of their 154 stable charges (3%), all in oxides.", "definitions": "Q is the mass-weighted distance along the straight line from the higher charge's minimum (x = 0) to the lower's (x = 1). A charge's relaxation energy is its energy at the other's structure above its own minimum. Its phonon energy is from the cell's curvature along Q about that minimum, and its Huang–Rhys factor counts the phonons in its relaxation. A barrier on the curves is the least classical energy at which the two states meet, with the carrier at its band's edge. Tunnelling or a crossing off the line can make a real activation energy far lower, and a repulsive centre's field adds to it. Marcus's is (released − λ)²/4λ, for the mean relaxation energy λ, where the two are within twofold. A capture is inverted if it releases more than the final charge's relaxation energy. Light's energies are vertical ones, between the level and that band's edge. They're given where they lie in the gap and both charges keep the carrier on the defect, and don't show that it glows. A width is at half height, for a Gaussian. It takes one vibration along the line for all those in the cell, and so is narrower than they would give wherever soft and stiff ones both take part. A cross-section is for direct capture by many phonons alone, into one final structure, and is the coefficient over √(3kT/m), with the density-of-states mass. It leaves out capture through excited or hydrogen-like states, other vibrations, Auger capture and light, so a real one can be far larger. The carrier is taken to be in its band, though many oxides trap holes by themselves. A host's atom between the sites, with an empty site beside it, has sometimes just swung aside by about 1 Å, with its bonds whole. A small v is a vacancy.", "notes_with_values_in_HSE06_unless_they_name_another_method": ["Some of these results are doubtful; see the notes after them."], "band_gap_eV": {"HSE06": 5.29, "DD-r²SCAN": 5.59, "HISS": 6.02, "r²SCAN": 4.36}, "level_above_valence_band_eV": {"HSE06": 2.69, "DD-r²SCAN": 2.75, "HISS": 3.13, "r²SCAN": 2.08}, "distance_between_the_minima_u½Å": {"HSE06": 1.33, "DD-r²SCAN": 1.32, "HISS": 1.33, "r²SCAN": 1.3}, "longest_move_of_an_atom_Å": {"HSE06": 0.14, "DD-r²SCAN": 0.14, "HISS": 0.14, "r²SCAN": 0.14}, "states": [{"charge": 1, "net_spin_μB": 2, "structure_in_HSE06": "One Cl lies on a 4-fold site of C, with 4 C at 1.69 to 2.03 Å.", "relaxation_energy_eV": {"HSE06": 0.74, "DD-r²SCAN": 0.77, "HISS": 0.81, "r²SCAN": 0.62}, "phonon_energy_meV": {"HSE06": 63, "DD-r²SCAN": 64, "HISS": 64, "r²SCAN": 63}, "Huang_Rhys_factor": {"HSE06": 12.0, "DD-r²SCAN": 12.0, "HISS": 13.0, "r²SCAN": 9.9}}, {"charge": 0, "net_spin_μB": 3, "structure_in_HSE06": "One Cl lies on a 4-fold site of C, with 4 C at 1.72 to 2.05 Å.", "relaxation_energy_eV": {"HSE06": 0.82, "DD-r²SCAN": 0.84, "HISS": 0.89, "r²SCAN": 0.78}, "phonon_energy_meV": {"HSE06": 65, "DD-r²SCAN": 66, "HISS": 67, "r²SCAN": 65}, "Huang_Rhys_factor": {"HSE06": 13.0, "DD-r²SCAN": 13.0, "HISS": 13.0, "r²SCAN": 12.0}}], "electron_capture": {"reaction": "Cl_C(+1) + e⁻ → Cl_C(0)", "centre": "attractive", "energy_released_eV": {"HSE06": 2.61, "DD-r²SCAN": 2.83, "HISS": 2.89, "r²SCAN": 2.28}, "barrier_rests_on_an_extended_curve_in": "HSE06, DD-r²SCAN, HISS and r²SCAN", "Marcus's_barrier_eV": {"HSE06": 1.07, "DD-r²SCAN": 1.28, "HISS": 1.23, "r²SCAN": 0.9}, "emitted_light_eV": {"HSE06": 1.79, "DD-r²SCAN": 1.99, "HISS": 2.0, "r²SCAN": 1.51}, "its_width_at_0_K_eV": {"HSE06": 0.49, "DD-r²SCAN": 0.51, "HISS": 0.53, "r²SCAN": 0.47}, "absorbed_light_that_frees_the_carrier_eV": {"HSE06": 3.35, "DD-r²SCAN": 3.6, "HISS": 3.7, "r²SCAN": 2.9}, "doubts_on_the_cross_section": "In HSE06 the capture releases over three times its relaxation energy, where one vibration gives far too little, and other routes usually take over. An attractive centre often captures much faster through its hydrogen-like states.", "direct_multiphonon_cross_section_at_300_K_cm²": {"HSE06": 6.5e-22, "DD-r²SCAN": 3.9e-23, "HISS": 1.2e-22, "r²SCAN": 4.1e-20}, "its_range_among_the_hybrids_in_decades": 1.2, "in_HSE06": {"coupling_eV_per_u½Å": 0.11, "coupling_taken_at": "Cl_C(+1)", "Sommerfeld_factor_at_300_K": 17.0, "coefficient_at_300_K_cm³_per_s": 1.1e-14, "cross_section_cm²": {"150 K": 2.7e-22, "450 K": 4.1e-21}, "its_activation_energy_near_300_K_eV": 0.09}}, "hole_capture": {"reaction": "Cl_C(0) + h⁺ → Cl_C(+1)", "centre": "neutral", "energy_released_eV": {"HSE06": 2.69, "DD-r²SCAN": 2.75, "HISS": 3.13, "r²SCAN": 2.08}, "barrier_rests_on_an_extended_curve_in": "HSE06, DD-r²SCAN, HISS and r²SCAN", "barrier_on_the_curves_eV": {"DD-r²SCAN": "1.4 to 2.1, by where the extension begins"}, "Marcus's_barrier_eV": {"HSE06": 1.16, "DD-r²SCAN": 1.18, "HISS": 1.53, "r²SCAN": 0.68}, "emitted_light_eV": {"HSE06": 1.94, "DD-r²SCAN": 1.99, "HISS": 2.32, "r²SCAN": 1.46}, "its_width_at_0_K_eV": {"DD-r²SCAN": 0.42, "HISS": 0.48}, "absorbed_light_that_frees_the_carrier_eV": {"HSE06": 3.5, "DD-r²SCAN": 3.59, "HISS": 4.01, "r²SCAN": 2.85}, "doubts_on_the_cross_section": "In HSE06 the capture releases over three times its relaxation energy, where one vibration gives far too little, and other routes usually take over.", "direct_multiphonon_cross_section_at_300_K_cm²": {"HSE06": 1.2e-24, "HISS": "under 1e-24", "r²SCAN": 6.7e-21}, "in_HSE06": {"coupling_eV_per_u½Å": 0.021, "coupling_taken_at": "Cl_C(+1)", "Sommerfeld_factor_at_300_K": 1.0, "coefficient_at_300_K_cm³_per_s": 1.8e-17, "cross_section_cm²": {"150 K": "under 1e-24", "450 K": 9.7e-24}}}, "agreement_between_methods": {"the_level_lies": {"in the gap's upper half": "HSE06 and HISS", "in the gap's lower half": "DD-r²SCAN and r²SCAN"}, "the_lower_barrier_on_the_curves_is": {"the electron's": "HSE06 and HISS", "the hole's": "r²SCAN"}, "the_electron's_capture_is": {"inverted": "HSE06, DD-r²SCAN, HISS and r²SCAN"}, "the_hole's_capture_is": {"inverted": "HSE06, DD-r²SCAN, HISS and r²SCAN"}, "range_of_λ_among_the_hybrids_as_percent_of_its_mean": 9}, "atoms_in_HSE06": {"orbital_that_takes_the_carrier": "By Löwdin's projections at x = 0.5 and one k-point, which can make like atoms differ, it has 26% on C1 (mostly p), 25% on C2 (mostly p) and 24% on Cl1 (mostly p), and 3% on the half of the atoms that is furthest from the defect.", "bonds_and_near_distances_that_change_most_Å_from_+1_to_0": ["C1–C2 2.83 → 3.11", "C5–C1 1.539 → 1.472", "C6–C2 1.539 → 1.472", "C1–Cl1 1.685 → 1.726", "C2–Cl1 1.685 → 1.724", "C4–Cl1 2.027 → 2.050", "C3–Cl1 2.027 → 2.050"], "columns": "atom | place at x = 0, in Å from the defect's middle | move to x = 1, in Å | moments at x = 0 and 1, in μB", "nearest_atoms": ["Cl1 | 0.00 0.00 0.00 | 0.14 0.00 0.00 | 0.33 0.63", "C1 | 0.92 -1.00 -1.00 | -0.02 -0.10 -0.10 | 0.02 0.23", "C2 | 0.92 1.00 1.00 | -0.02 0.10 0.10 | 0.02 0.23", "C3 | -1.26 -1.12 1.12 | 0.04 0.04 -0.04 | 0.46 0.45", "C4 | -1.26 1.12 -1.12 | 0.04 -0.04 0.04 | 0.46 0.45", "C5 | -0.14 -1.79 -1.79 | 0.00 -0.05 -0.05 | 0.01 0.04", "C6 | -0.14 1.79 1.79 | 0.00 0.05 0.05 | 0.01 0.04"]}, "curves_in_HSE06": {"columns": "x | Q in u½Å | the cell's energy in eV above its own minimum, of Cl_C(+1) | of Cl_C(0). Brackets mark a point that the curve leaves out, as one charge's electrons are changing their state there or before it, and a dash one that wasn't obtained.", "points": ["-1.72 | -2.28 | 2.598 | –", "-1.27 | -1.68 | 1.403 | –", "-0.84 | -1.11 | 0.606 | –", "-0.41 | -0.55 | 0.146 | (1.035)", "0.00 | 0.00 | 0.000 | 0.817", "0.25 | 0.33 | 0.051 | 0.474", "0.50 | 0.67 | 0.202 | 0.216", "0.75 | 1.00 | 0.444 | 0.055", "1.40 | 1.86 | (0.840) | 0.146", "1.81 | 2.41 | (1.268) | 0.603", "2.23 | 2.97 | (2.060) | 1.401", "2.67 | 3.56 | (3.286) | 2.602"]}, "host_crystal": {"primitive_cell_Å": ["0.0000 1.7799 -1.7799", "-1.7799 -1.7799 0.0000", "0.0000 1.7799 1.7799"], "supercell_matrix": [[-3, 0, 3], [-3, 0, -3], [-3, -6, -3]], "nearest_image_Å": 10.7, "means_over_directions_in_r²SCAN": {"optical_permittivity": 5.78, "static_permittivity": 5.78}, "masses_of_one_band_and_valley_in_HSE06": {"electron": {"density_of_states": 0.48, "harmonic_mean": 0.37}, "hole": {"density_of_states": 0.61, "harmonic_mean": 0.33}}}, "notes_on_the_results": {"notes_with_values_in_HSE06_unless_they_name_another_method": ["In the search for starts Cl_C(+1) had another spin within 0.1 eV, so its spin is undecided.", "In the search for starts Cl_C(0) had another spin within 0.1 eV, so its spin is undecided.", "In r²SCAN the search's lowest Cl_C(0) had a net spin of 1 μB, but that method's values here are at HSE06's spin.", "In HSE06 and r²SCAN the carrier changes its orbital on the defect between the minima. The curves keep to one orbital, so barriers beyond that change are less sure."]}, "run_times": ["HSE06 relaxation and search for lower electronic states in our DFT code, 3 runs (216 atoms): 30 to 42 s each on one H100.", "HSE06 in our DFT code: both charges' relaxations, the points of both curves, and the searches for lower electronic states (216 atoms): 307 s on one H100.", "HSE06 relaxation of the perfect supercell, and band edges in the primitive cell, in our DFT code (216 atoms): 9 s on one H200.", "HSE06 electron–phonon couplings with the band edges in our DFT code (216 atoms): 73 s on one H100.", "DD-r²SCAN in our DFT code: both charges' relaxations, the points of both curves, and the searches for lower electronic states (216 atoms): 257 s on one H100.", "DD-r²SCAN relaxation of the perfect supercell, and band edges in the primitive cell, in our DFT code (216 atoms): 15 s on one H200.", "HISS in our DFT code: both charges' relaxations, the points of both curves, and the searches for lower electronic states (216 atoms): 309 s on one H100.", "HISS relaxation of the perfect supercell, and band edges in the primitive cell, in our DFT code (216 atoms): 27 s on one H200.", "r²SCAN in our DFT code: both charges' relaxations, the points of both curves, and the searches for lower electronic states (216 atoms): 1,322 s on 32 vCPUs (AMD EPYC 9755).", "r²SCAN relaxation of the perfect supercell, and band edges in the primitive cell, in our DFT code (216 atoms): 27 s on 32 vCPUs (Intel Xeon)."]}